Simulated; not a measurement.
{"material": "V₃Sb on InAlP₂(001)", "family": "metallic compounds on III–V and II–VI semiconductors", "design": {"semiconductor": "InAlP2", "face": "(001)", "contact": "V3Sb"}, "name": "V₃Sb on InAlP₂(001)", "semiconductor": "InAlP2", "semiconductor_face": "(001)", "contact": "V3Sb", "contact_structure": "relaxed from COD 1538993", "contact_space_group": "Pm-3n", "spin": "none, so any magnetic order is left out", "terminating_element": null, "segregated_element": null, "method": "Periodic cells of alternating semiconductor and contact, each with two interfaces and its own orientation of the contact, which takes the strain. The learned potential PET-MAD chose each cell's endings and arrangement. Our DFT code then relaxed all but the semiconductor's middle in r²SCAN (PAW, 480 eV). A barrier joins r²SCAN's Fermi level to the bulk's HSE06 band edges through the electrostatic potential in that middle, with spin–orbit coupling in the valence edge. It and the interface energy are means of the cell's two interfaces. The interface energy is against the bulk semiconductor and the strained contact, whose strain energy is the learned potential's, at the chemical potentials given, which are in the middle of any range that is left free, and against the pure element for any added atoms. That with no reservoir has each cell at the potentials that favour it least, of those that the two crystals allow with the difference between the two mixed elements held as given. A relaxation has settled once its forces are under 0.12 eV/Å and the next step promises under 0.03 eV, or once they are under 0.35 eV/Å and two steps have gained under 0.03 eV.", "check_against_measurements": {"summary": "This method failed its comparison with measurements on such contacts. Against 47 published barriers of cleanly laid contacts on III–V crystals, nearly all pure metals and two on an antimony-covered face, it was 0.30 eV off (root mean square), and 0.19 eV too low on average. The difference between two contacts on one crystal was 0.22 eV off, which is worse than the 0.17 eV of predicting none, though the difference between two semiconductors under one metal did beat that. These compounds, the ordered alloys and interface energies are unchecked. So these values are this method's, and aren't known to be a real contact's.", "properties": {}}, "notes": ["every interface is clean and at 0 K; the search lets the outer 3 to 4 Å of each crystal mix, which for a reactive metal can take up most or all of the contact, as that may be only 11 Å thick", "the search is short and can miss the lowest arrangement, and the barriers have no image lowering or band bending", "the k-mesh is shifted to leave out the zone's centre, so states at a band's very edge aren't sampled; a negative barrier means that the Fermi level lies in the band, and its size is rough", "VASP supplied the band edges' small steps from the k-mesh to the true extrema, and the spin–orbit shift", "the two mixed elements' chemical potentials differ as the energies of formation of InP and AlP do, or as nearly as the contact allows", "InAlP₂ is an ordered crystal, which stands for the alloy with equal parts"], "caution": "Some of these results are doubtful; see the notes after them.", "electron_barrier_eV": 0.98, "hole_barrier_eV": 1.25, "hse06_band_gap_eV": 2.23, "interface_energy_J_per_m2": 0.25, "interface_energy_with_no_reservoir_J_per_m2": 0.73, "values_are": "means over the cells", "cells_without_a_result": 0, "barrier_standard_error_eV": 0.14, "barrier_standard_error_is": "from the 0.14 eV by which such a contact's cells usually scatter", "chemical_potentials_against_the_elements_eV": {"In": -0.36, "Al": -1.1, "P": -0.36, "V": -0.19, "Sb": -0.56}, "cells": [{"contact_face": "(110)", "contact_strains_percent": [0.2, -5.5], "area_angstrom2": 96.6, "formula": "Al24In24P54Sb18V73", "electron_barrier_eV": 0.98, "hole_barrier_eV": 1.25, "interface_energy_J_per_m2": 0.25, "rough_electron_barriers_at_the_semiconductors_upper_and_lower_faces_from_the_field_in_its_middle_eV": [0.93, 1.03], "k_mesh": [4, 2, 1], "largest_force_eV_per_angstrom": 0.066, "relaxation_settled": true, "thickest_mixed_layer_angstrom": 1.5, "contact_atoms": 91, "contact_atoms_over_3.6_angstrom_from_the_semiconductors": 54, "structure_from_the_learned_potential": {"lattice_angstrom": [[8.024, 0.0, 0.0], [0.0, 12.035, 0.0], [-2.256, -2.921, 36.994]], "species": ["Sb", "Sb", "Sb", "Sb", "Sb", "Sb", "V", "V", "V", "V", "V", "V", "V", "V", "V", "V", "V", "V", "V", "V", "V", "V", "V", "V", "P", "P", "P", "P", "P", "P", "In", "In", "In", "In", "In", "In", "P", "P", "P", "P", "P", "P", "Al", "Al", "Al", "Al", "Al", "Al", "P", "P", "P", "P", "P", "P", "In", "In", "In", "In", "In", "In", "P", "P", "P", "P", "P", "P", "Al", "Al", "Al", "Al", "Al", "Al", "P", "P", "P", "P", "P", "P", "In", "In", "In", "In", "In", "In", "P", "P", "P", "P", "P", "P", "Al", "Al", "Al", "Al", "Al", "Al", "P", "P", "P", "P", "P", "P", "In", "In", "In", "In", "In", "In", "P", "P", "P", "P", "P", "P", "Al", "Al", "Al", "Al", "Al", "V", "P", "Al", "P", "V", "P", "P", "P", "P", "V", "V", "V", "V", "V", "V", "V", "V", "V", "V", "V", "V", "V", "V", "V", "V", "V", "Sb", "Sb", "Sb", "Sb", "Sb", "Sb", "V", "V", "V", "V", "V", "V", "V", "V", "V", "V", "V", "V", "V", "V", "V", "V", "V", "V", "Sb", "Sb", "Sb", "Sb", "Sb", "Sb", "V", "V", "V", "V", "V", "V", "V", "V", "V", "V", "V", "V", "V", "V", "V", "V", "V", "V"], "cartesian_positions_angstrom": [[6.018, 6.031, -15.074], [2.044, 6.067, -15.073], [0.641, 1.994, -15.024], [7.415, 10.095, -15.029], [3.318, 10.037, -15.02], [4.738, 2.052, -15.014], [0.051, 4.527, -14.224], [8.01, 7.567, -14.227], [2.641, 3.538, -14.21], [5.416, 8.556, -14.211], [5.306, 11.553, -14.132], [2.749, 0.534, -14.129], [0.02, 0.025, -13.216], [4.03, 6.046, -13.244], [2.68, 8.035, -13.23], [5.385, 4.057, -13.229], [1.363, 10.039, -13.042], [6.696, 2.053, -13.038], [6.624, 6.484, -12.407], [1.437, 5.609, -12.408], [1.332, 2.534, -12.379], [6.73, 9.562, -12.385], [4.08, 1.561, -12.33], [3.984, 10.529, -12.333], [3.307, 4.019, -12.026], [4.756, 8.071, -12.028], [0.554, 7.913, -11.97], [7.508, 4.176, -11.969], [6.003, 11.929, -11.934], [2.06, 0.158, -11.928], [1.97, 9.883, -10.173], [6.06, 2.19, -10.168], [6.068, 6.142, -9.819], [1.965, 5.921, -9.811], [6.022, 9.862, -9.782], [1.994, 2.214, -9.774], [4.092, 2.032, -8.362], [3.931, 10.015, -8.361], [0.1, 10.034, -8.331], [7.921, 2.013, -8.323], [4.019, 6.023, -8.279], [8.027, 6.021, -8.151], [4.011, 0.007, -7.055], [-0.001, 12.04, -7.023], [4.011, 8.038, -6.993], [4.021, 4.01, -6.992], [0.037, 8.052, -6.958], [7.994, 3.995, -6.953], [6.01, -0.014, -5.726], [5.999, 4.004, -5.672], [6.026, 8.043, -5.704], [2.013, 0.014, -5.726], [2.007, 3.994, -5.703], [2.033, 8.031, -5.674], [6.018, 10.03, -4.14], [6.018, 2.006, -4.14], [6.018, 6.018, -4.14], [2.006, 10.03, -4.14], [2.006, 2.006, -4.14], [2.006, 6.018, -4.14], [0.0, 10.03, -2.588], [0.0, 2.006, -2.588], [0.0, 6.018, -2.588], [4.012, 10.03, -2.588], [4.012, 2.006, -2.588], [4.012, 6.018, -2.588], [0.0, 0.0, -1.294], [0.0, 4.012, -1.294], [0.0, 8.024, -1.294], [4.012, 12.035, -1.294], [4.012, 4.012, -1.294], [4.012, 8.024, -1.294], [6.018, 0.0, 0.0], [6.018, 4.012, 0.0], [6.018, 8.024, 0.0], [2.006, 0.0, 0.0], [2.006, 4.012, 0.0], [2.006, 8.024, 0.0], [6.018, 10.03, 1.552], [6.018, 2.006, 1.552], [6.018, 6.018, 1.552], [2.006, 10.03, 1.552], [2.006, 2.006, 1.552], [2.006, 6.018, 1.552], [0.0, 10.03, 3.104], [0.0, 2.006, 3.104], [0.0, 6.018, 3.104], [4.012, 10.03, 3.104], [4.012, 2.006, 3.104], [4.012, 6.018, 3.104], [0.0, 0.0, 4.398], [0.0, 4.012, 4.398], [0.0, 8.024, 4.398], [4.012, 12.035, 4.398], [4.012, 4.012, 4.398], [4.012, 8.024, 4.398], [6.015, 0.022, 5.698], [6.025, 4.06, 5.67], [6.039, 8.032, 5.7], [1.996, 0.043, 5.719], [1.994, 3.928, 5.722], [2.001, 7.928, 5.668], [1.963, 9.979, 7.094], [5.943, 2.069, 7.203], [6.13, 10.052, 7.237], [6.108, 6.041, 7.264], [1.978, 5.93, 7.272], [1.97, 1.982, 7.416], [3.97, 9.88, 8.614], [4.062, 5.852, 8.709], [7.85, 1.96, 8.874], [0.053, 6.215, 8.872], [4.043, 2.016, 8.936], [0.098, 10.138, 8.904], [7.808, 4.142, 9.772], [4.457, 11.84, 9.94], [4.134, 7.853, 9.942], [4.355, 4.105, 10.305], [7.439, -0.054, 10.342], [2.155, 10.238, 10.481], [1.874, 7.937, 10.874], [7.671, 9.118, 11.135], [6.361, 5.034, 11.594], [0.394, 6.356, 11.615], [2.358, 4.901, 11.692], [1.224, 1.185, 11.788], [3.99, 9.41, 11.819], [5.052, 1.176, 11.964], [5.662, 7.582, 12.104], [3.13, 2.589, 12.195], [5.844, 10.948, 12.186], [3.102, 11.656, 12.223], [0.368, 3.498, 12.228], [3.105, 7.101, 12.799], [0.435, 11.152, 12.859], [1.796, 9.189, 12.948], [5.78, 3.13, 13.061], [4.409, 5.1, 13.038], [7.154, 1.137, 13.109], [7.104, 8.679, 13.745], [7.133, 5.578, 13.815], [1.707, 4.619, 13.921], [1.816, 1.61, 14.029], [4.492, 9.657, 14.03], [4.413, 0.632, 14.128], [1.099, 7.148, 14.694], [5.107, 7.124, 14.759], [6.511, 11.154, 14.834], [2.385, 11.111, 14.839], [3.784, 3.161, 14.868], [7.771, 3.116, 14.876], [0.441, 0.658, 15.802], [3.11, 8.656, 15.743], [5.798, 4.695, 15.731], [0.411, 9.556, 15.748], [3.082, 5.625, 15.74], [5.783, 1.587, 15.8], [5.784, 9.129, 16.544], [0.445, 5.154, 16.546], [3.103, 1.111, 16.596], [7.129, 7.142, 16.601], [1.767, 3.129, 16.67], [4.447, 11.141, 16.648], [7.111, 11.605, 17.481], [1.745, 7.59, 17.411], [4.452, 3.601, 17.472], [1.762, 10.67, 17.466], [4.456, 6.679, 17.425], [7.124, 2.663, 17.494], [3.766, 9.129, 18.374], [6.459, 5.147, 18.367], [1.099, 1.111, 18.406], [7.786, 9.136, 18.383], [2.45, 5.145, 18.377], [5.108, 1.112, 18.399], [5.78, 10.669, 19.321], [0.449, 6.678, 19.305], [3.11, 2.666, 19.303], [5.776, 7.606, 19.311], [0.435, 3.601, 19.302], [3.097, 11.598, 19.319], [3.104, 7.139, 20.143], [5.788, 3.131, 20.115], [0.434, 11.136, 20.15], [4.455, 5.146, 20.2], [7.113, 1.105, 20.215], [1.769, 9.14, 20.224], [4.423, 9.593, 21.004], [7.114, 5.599, 20.995], [1.771, 1.575, 21.009], [7.138, 8.688, 21.006], [1.779, 4.679, 21.001], [4.452, 0.651, 21.011]]}, "structure_relaxed_in_r2scan": {"lattice_angstrom": [[8.024, 0.0, 0.0], [0.0, 12.035, 0.0], [-2.265, -2.93, 37.004]], "species": ["Sb", "Sb", "Sb", "Sb", "Sb", "Sb", "V", "V", "V", "V", "V", "V", "V", "V", "V", "V", "V", "V", "V", "V", "V", "V", "V", "V", "P", "P", "P", "P", "P", "P", "In", "In", "In", "In", "In", "In", "P", "P", "P", "P", "P", "P", "Al", "Al", "Al", "Al", "Al", "Al", "P", "P", "P", "P", "P", "P", "In", "In", "In", "In", "In", "In", "P", "P", "P", "P", "P", "P", "Al", "Al", "Al", "Al", "Al", "Al", "P", "P", "P", "P", "P", "P", "In", "In", "In", "In", "In", "In", "P", "P", "P", "P", "P", "P", "Al", "Al", "Al", "Al", "Al", "Al", "P", "P", "P", "P", "P", "P", "In", "In", "In", "In", "In", "In", "P", "P", "P", "P", "P", "P", "Al", "Al", "Al", "Al", "Al", "V", "P", "Al", "P", "V", "P", "P", "P", "P", "V", "V", "V", "V", "V", "V", "V", "V", "V", "V", "V", "V", "V", "V", "V", "V", "V", "Sb", "Sb", "Sb", "Sb", "Sb", "Sb", "V", "V", "V", "V", "V", "V", "V", "V", "V", "V", "V", "V", "V", "V", "V", "V", "V", "V", "Sb", "Sb", "Sb", "Sb", "Sb", "Sb", "V", "V", "V", "V", "V", "V", "V", "V", "V", "V", "V", "V", "V", "V", "V", "V", "V", "V"], "cartesian_positions_angstrom": [[6.014, 6.02, -15.056], [2.048, 6.082, -15.059], [0.652, 1.995, -15.015], [7.403, 10.1, -15.02], [3.315, 10.037, -15.001], [4.731, 2.055, -14.992], [0.076, 4.52, -14.224], [7.986, 7.58, -14.229], [2.626, 3.557, -14.201], [5.427, 8.544, -14.204], [5.289, 11.561, -14.118], [2.759, 0.526, -14.113], [0.016, 0.029, -13.218], [4.028, 6.047, -13.213], [2.683, 8.044, -13.207], [5.374, 4.052, -13.204], [1.34, 10.039, -13.079], [6.713, 2.057, -13.076], [6.626, 6.46, -12.366], [1.428, 5.636, -12.369], [1.34, 2.527, -12.336], [6.714, 9.571, -12.344], [4.06, 1.602, -12.277], [3.996, 10.491, -12.281], [3.288, 4.032, -12.018], [4.766, 8.063, -12.02], [0.532, 7.929, -11.978], [7.523, 4.165, -11.976], [6.001, 11.943, -11.914], [2.053, 0.149, -11.907], [1.956, 9.938, -10.197], [6.073, 2.13, -10.185], [6.065, 6.141, -9.799], [1.962, 5.912, -9.794], [6.016, 9.886, -9.768], [2.007, 2.18, -9.76], [4.116, 2.018, -8.372], [3.908, 10.019, -8.376], [0.11, 10.033, -8.348], [7.915, 2.002, -8.342], [4.016, 6.016, -8.276], [8.024, 6.015, -8.14], [4.011, 0.0, -7.049], [-0.001, 12.034, -7.024], [4.001, 8.037, -7.001], [4.026, 3.997, -6.999], [0.03, 8.052, -6.96], [7.996, 3.982, -6.956], [6.012, -0.018, -5.717], [6.0, 4.005, -5.668], [6.015, 8.045, -5.7], [2.01, 0.017, -5.718], [2.011, 3.992, -5.698], [2.025, 8.031, -5.67], [6.018, 10.03, -4.14], [6.018, 2.006, -4.14], [6.018, 6.018, -4.14], [2.006, 10.03, -4.14], [2.006, 2.006, -4.14], [2.006, 6.018, -4.14], [0.0, 10.03, -2.588], [0.0, 2.006, -2.588], [0.0, 6.018, -2.588], [4.012, 10.03, -2.588], [4.012, 2.006, -2.588], [4.012, 6.018, -2.588], [0.0, 0.0, -1.294], [0.0, 4.012, -1.294], [0.0, 8.024, -1.294], [4.012, 12.035, -1.294], [4.012, 4.012, -1.294], [4.012, 8.024, -1.294], [6.018, 0.0, 0.0], [6.018, 4.012, 0.0], [6.018, 8.024, 0.0], [2.006, 0.0, 0.0], [2.006, 4.012, 0.0], [2.006, 8.024, 0.0], [6.018, 10.03, 1.552], [6.018, 2.006, 1.552], [6.018, 6.018, 1.552], [2.006, 10.03, 1.552], [2.006, 2.006, 1.552], [2.006, 6.018, 1.552], [0.0, 10.03, 3.104], [0.0, 2.006, 3.104], [0.0, 6.018, 3.104], [4.012, 10.03, 3.104], [4.012, 2.006, 3.104], [4.012, 6.018, 3.104], [0.0, 0.0, 4.398], [0.0, 4.012, 4.398], [0.0, 8.024, 4.398], [4.012, 12.035, 4.398], [4.012, 4.012, 4.398], [4.012, 8.024, 4.398], [6.017, 0.032, 5.697], [6.029, 4.049, 5.677], [6.04, 8.022, 5.689], [1.997, 0.046, 5.721], [1.99, 3.952, 5.722], [2.0, 7.952, 5.686], [1.985, 10.0, 7.144], [5.938, 2.065, 7.228], [6.183, 10.04, 7.204], [6.124, 6.036, 7.27], [1.996, 5.948, 7.28], [1.944, 1.998, 7.395], [4.052, 9.917, 8.599], [4.082, 5.886, 8.713], [7.852, 1.94, 8.89], [0.06, 6.203, 8.881], [4.005, 2.067, 8.931], [0.082, 10.188, 8.935], [7.78, 4.123, 9.78], [4.343, 11.906, 9.927], [4.134, 7.899, 9.925], [4.357, 4.158, 10.332], [7.458, -0.031, 10.375], [2.161, 10.201, 10.443], [1.892, 7.893, 10.896], [7.662, 9.126, 11.152], [6.34, 5.004, 11.602], [0.36, 6.32, 11.563], [2.368, 4.895, 11.705], [1.2, 1.231, 11.83], [3.979, 9.392, 11.832], [5.072, 1.156, 11.962], [5.677, 7.519, 12.117], [3.14, 2.57, 12.182], [5.836, 10.941, 12.193], [3.086, 11.657, 12.204], [0.399, 3.549, 12.248], [3.1, 7.109, 12.836], [0.446, 11.14, 12.85], [1.774, 9.175, 12.955], [5.773, 3.111, 13.076], [4.407, 5.111, 13.043], [7.15, 1.12, 13.127], [7.082, 8.685, 13.735], [7.124, 5.551, 13.835], [1.71, 4.598, 13.924], [1.847, 1.604, 14.044], [4.5, 9.647, 14.03], [4.385, 0.617, 14.112], [1.083, 7.132, 14.703], [5.11, 7.124, 14.778], [6.507, 11.151, 14.855], [2.372, 11.094, 14.844], [3.793, 3.161, 14.887], [7.776, 3.103, 14.894], [0.431, 0.644, 15.818], [3.09, 8.641, 15.755], [5.794, 4.693, 15.741], [0.416, 9.54, 15.754], [3.088, 5.628, 15.751], [5.788, 1.577, 15.804], [5.769, 9.12, 16.551], [0.435, 5.15, 16.548], [3.104, 1.1, 16.584], [7.123, 7.134, 16.62], [1.768, 3.124, 16.686], [4.432, 11.134, 16.65], [7.118, 11.597, 17.496], [1.746, 7.583, 17.418], [4.45, 3.584, 17.49], [1.739, 10.665, 17.471], [4.44, 6.679, 17.432], [7.115, 2.656, 17.498], [3.752, 9.122, 18.395], [6.448, 5.139, 18.387], [1.1, 1.103, 18.424], [7.778, 9.131, 18.402], [2.446, 5.145, 18.394], [5.103, 1.102, 18.416], [5.759, 10.66, 19.339], [0.429, 6.678, 19.321], [3.101, 2.671, 19.315], [5.777, 7.599, 19.326], [0.439, 3.59, 19.311], [3.105, 11.58, 19.342], [3.092, 7.134, 20.17], [5.781, 3.123, 20.14], [0.428, 11.131, 20.17], [4.445, 5.132, 20.243], [7.108, 1.106, 20.253], [1.759, 9.135, 20.266], [4.424, 9.597, 21.036], [7.11, 5.597, 21.013], [1.765, 1.561, 21.03], [7.117, 8.673, 21.034], [1.766, 4.679, 21.015], [4.432, 0.636, 21.03]]}}], "notes_on_the_results": {"notes": ["in cell 1 the two interfaces together are rich in the semiconductor's anions, as the search could choose among a face's endings and add atoms; a real contact with fewer to draw on could have another barrier", "in its cell the two crystals have mixed, so the interface isn't abrupt: the barrier there is that of the mixed layer found, and not of the contact's own crystal and face, and the interface energy includes the heat of that reaction, as far as this thin cell and short search let it go", "the search could add or remove atoms at the chemical potentials given, as if from a reservoir, and the interface energy includes what that gained; had the two crystals been their only source, with pure elements left over or the alloy's proportions shifted, the same cells would give 0.73 J/m², or less if those elements reacted in turn", "along (001) this ordered alloy is a stack of pure planes, and the search tried only three of each face's four endings, so which parent compound's layer meets the contact, and a surplus of up to a plane, may come from that limit or from only a slight preference"]}, "run_times": ["structure search with the learned potential PET-MAD (193 atoms): 1,214 s on 16 vCPUs (AMD EPYC).", "r²SCAN relaxation in our DFT code (193 atoms): 271 s on 16 vCPUs (AMD EPYC).", "r²SCAN single point in our DFT code (193 atoms): 1,099 s on 16 vCPUs (AMD EPYC)."]}